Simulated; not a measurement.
{"formula": "CuMgMn3O8", "space_group": "Cm", "property": "orbital make-up of the electronic states", "method": {"name": "r²SCAN+U (U = 3 eV on Cu and 1.7 eV on Mn), with Löwdin's projections of the states", "program": "our DFT code", "known_error": "In our tests on eleven compounds of Cr to Ni, VASP's U, which acts on other orbitals than our DFT code's, gave the d states 1 to 9 points more of the valence edge, in one made the lowest empty state another band's, and moved the d states' centre up by up to 0.4 eV and the anion's p down by up to 0.6 in the five where those were compared, while another choice of orbitals often changes a share by 10 to 60% of itself."}, "notes": ["Our DFT code projects the states on free atoms' orbitals, made orthogonal by Löwdin's method, and our own script averages over energy, so counts and shares are approximate.", "A shell's centre is the mean energy of the middle 80% of its filled states, over all its element's atoms, and its marks are the means around their 10% and 90% points. Its count includes its share of the bonds, so a formally empty shell has one too.", "What a shell has below the lowest energy that is counted, as in the 2s bands of N, O and F, is left out, so its count can be short.", "Energies are from the valence-band top, and states are counted down to −12 eV. A shell may have gaps between its marks, so its centre is a mean and needn't be a level. Weight in a distant band can pull a mark far out, and the centre too.", "The U lowers the filled states of the shell that it acts on and raises the empty ones, so these figures depend on its size.", "The shares of the highest filled and the lowest empty state are means over any states that are degenerate with them. Those within 0.3 eV can differ, since a flatter band nearby can outweigh that state.", "The rest of the states lies in shells that aren't named, such as most elements' outer s, or in no orbital, as between the atoms. Most metals' empty p shells aren't projected on, so their neighbours' counts and shares take in part of that weight.", "The remaining notes are on the crystal's structure and ground state.", "In our tests on ten oxides and oxychlorides of divalent Cu, the gap in r²SCAN with a U missed measured ones by 0.4 eV on average, and was from 1.0 too narrow to 0.4 too wide.", "r²SCAN+U can choose the wrong magnetic order, or give one to a crystal that really has none.", "Where Cu is beyond divalent, the gap and the moments can be false: r²SCAN with a U gave both to LaCuO₃, whose films are paramagnetic metals (Wang et al., arXiv:2504.07369, 2025)."], "caution": "The crystal's structure or ground state is in some doubt; see the notes after the results.", "values": {"filled_shells": {"Cu 3d": {"electrons_per_atom": 9.2, "centre_eV": -3.71, "lower_mark_eV": -6.1, "upper_mark_eV": -1.6}, "Mn 3d": {"electrons_per_atom": 4.8, "centre_eV": -4.92, "lower_mark_eV": -7.0, "upper_mark_eV": -2.4}, "O 2p": {"electrons_per_atom": 5.0, "centre_eV": -3.93, "lower_mark_eV": -6.4, "upper_mark_eV": -1.6}}, "shares_within_0.3_eV_of_the_valence_band_top_percent": {"O 2p": 66, "Cu 3d": 27, "Mn 3d": 5, "the rest": 2}, "shares_within_0.3_eV_of_the_conduction_band_bottom_percent": {"Mn 3d": 53, "O 2p": 39, "Cu 3d": 1, "the rest": 7}, "shares_of_the_highest_filled_state_percent": {"O 2p": 67, "Cu 3d": 25, "Mn 3d": 6, "the rest": 2}, "shares_of_the_lowest_empty_state_percent": {"Mn 3d": 54, "O 2p": 38, "the rest": 8}}, "structure": {"cell": {"a": 10.604, "b": 5.734, "c": 5.742, "beta": 126.61}, "sites": [["Cu", "2a", 0, 0, 0], ["Mg", "2a", 0.3848, 0, 0.6396], ["Mn", "2a", 0.998, 0, 0.4885], ["Mn", "4b", 0.2504, 0.2553, 0.9967], ["O", "2a", 0.2609, 0, 0.2226], ["O", "2a", 0.2305, 0, 0.7449], ["O", "2a", 0.7744, 0, 0.2471], ["O", "2a", 0.731, 0, 0.771], ["O", "4b", 0.0222, 0.2255, 0.765], ["O", "4b", 0.4697, 0.2771, 0.2239]], "relaxed_in": "r²SCAN+U (U = 3 eV on Cu and 1.7 eV on Mn)", "starting_structure": "a calculated one from the Materials Project"}, "ground_state": {"method": "r²SCAN+U", "program": "our DFT code", "energy_above_hull_meV_per_atom": 63, "magnetic_order": "antiferromagnetic"}, "notes_on_the_results": {"notes": ["The remaining notes are on the crystal's structure and ground state.", "Another structure of this formula, one from the Materials Project in space group C2/m, lies 6 meV per atom below the crystal.", "In rougher runs, whose k-points may differ, another magnetic order lies only 1.7 meV per Cu or Mn atom above the one that is given, and has a gap in r²SCAN+U that is about 0.4 eV narrower.", "The electrons with a U may settle in several states, and this is the lowest that a search found in this cell."]}, "run_times": {"this_property": ["Our DFT code, r²SCAN+U single point with density of states (26 atoms, 6×6×6 k-mesh, 12×12×12 k-mesh for the density of states, spin-polarised): 8.8 min on 16 vCPUs (AMD EPYC)."]}}